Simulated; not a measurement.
{"film": "amorphous ZrSiO₄", "gas": "H₂O", "method": "Plane-wave PAW DFT in VASP 6.6.1, at Γ, in fixed periodic cells with one neutral molecule or atom of the gas. The learned potential PET-MAD-S 1.6, with D3, proposed the sites and paths, and chose the optimiser's steps. Any structure here was then relaxed on r²SCAN+rVV10's own forces, with a cutoff of 400 eV and VASP's standard PAW datasets for most non-metals. Those settings also gave the vibrations, and leave multiple bonds such as N₂'s about 1% too long. Energies are single points at those structures, with more accurate datasets and a cutoff of 600 eV, in r²SCAN+rVV10, rev-vdW-DF2, PBE0-D3(BJ) and r²SCAN. The last lacks long-range dispersion, and any of them may prefer another site or path than the first's. Spin is assumed to be absent. Energies have no zero-point or thermal term, unless they say so.", "cells": "The film is modelled by 6 periodic cells, with no surface, which were chosen from 8 for a low energy, a wide gap and few dangling bonds. First the learned potential PET-MAD-S 1.6 quenched them from the melt at a median of about 70 K/ps, with springs to keep hot anions from pairing. r²SCAN, in an earlier build of our DFT code, then aged each by keeping whichever of over 100 local disturbances lowered it, and r²SCAN+rVV10 relaxed it to zero stress. This case tried 5 of them, with their atoms relaxed again in VASP.", "check_against_measurements": "This case has no verdict of its own. r²SCAN+rVV10's medians, with zero-point energy, were compared with measurements by marks that were set beforehand. Plain, melt-quenched amorphous SiO₂ passes, against silica glass. For He, Ne, H₂, O₂, Ar and N₂ the barriers to diffusion are off by 0.11 eV (14%) on average, and the permeabilities, at 200 to 1,000 °C, by a factor of 5. With Kr too, the permeabilities' activation energies are off by 0.16 eV (19%). Ar's barriers are too high, and O₂'s and N₂'s too low. SiO₂ of ordinary density that was built by bond switching is too open: its permeabilities are about 30 times too high, and their activation energies just miss their mark of 25%. A looser set of four barriers to diffusion, whose real films may differ from these cells, is off by 44%, and misses its mark of 35%. He's in amorphous ZrSiO₄ is within 1%, and water's is too low by under 10% in SiO₂ and by about a quarter in porous SiCOH, but H₂'s in hydrogenated carbon is six times too high. Against membranes that probably have pores or defects, with no mark, the activation energies of He and H₂ in SiC:H are six to eight times too high, and in the most methylated SiCOH, He's is about 20% too high and CO₂'s a third of the measured one. So a deposited film may pass a gas far more easily than these cells do.", "known_errors": "These are of the barrier to permeation in r²SCAN+rVV10, with percentages of the values' mean size. A case's cells scatter by 0.42 eV (37%) on average, as a standard deviation, so a median of five is itself rough. In cells of 22 films, nearly all of light elements, eight k-points or single points in a second code (our DFT code) each moved it by under 0.01 eV (under 1%) on average. Relaxing at the final settings moved it by 0.02 eV (1%), mostly through one cell that fell by a fifth. In the learned potential, eight copies of the cell with one molecule lowered it by 0.04 eV (3%) on average, and by up to 0.12 eV, in the 20 that converged. A harder search from another seed gave the same value, to 0.03 eV, in 24 of 28 cells, a lower one in two, a higher one in one, and no path in one. ", "film_alone": {"atoms_in_a_cell": {"O": 72, "Si": 18, "Zr": 18}, "density_g_per_cm3": 3.84, "median_gap_at_Γ_eV": {"r²SCAN+rVV10": 4.34, "rev-vdW-DF2": 3.85, "PBE0-D3(BJ)": 6.26, "r²SCAN": 4.35}}, "definitions": "A cell's path is the lowest that was found on which the gas can go on without end, in any one direction, through the periodic film. A window is a narrow place between two voids, and a top is a maximum of the energy along a path. The barrier to permeation is the highest top's energy minus the free gas's, and is negative where the whole path lies below that. The barrier to diffusion is that top's energy minus the cell's lowest site's, for a gas that has come to equilibrium among the sites. The gas has to stay whole, with no new covalent bond, though it may bind to a metal's ion, and H₂O, NH₃, HF and H₂ to any cation. Nothing here includes pinholes, cracks, grain boundaries, pores wider than a cell or transport after a reaction, any of which can carry far more in a real film. The potential searched the windows, dropping any hop in which the gas reacts, and it alone shows that a path joins up. DFT converged those of its tops that could be the highest, and their rivals, and then relaxed to both sides of the highest. A ring is a loop of the film's bonds at that top. The gas is followed in straight lines from the top to the minima on both sides, and may cross the smallest ring well before or after the top, which counts only if that ring is still whole. A larger ring is also named if one was found around the gas at the top. A top's lowest vibration is taken for the one along the path, and is left out. The gas's vibrations are harmonic, with the film held. One whose force constant is negative or under 0.05 eV/Å² is listed as soft, and is raised to that wherever it's used. The film's strain energy is that of its atoms as they stand, with the gas taken away, minus the relaxed film's. Two of the film's atoms count as bonded up to 0.33 Å beyond their covalent radii's sum, but not a metal to a metal, Si or Ge, nor two cations that only share an edge. A bond is listed as broken or made only if their distance also changes by more than 0.5 Å.", "cells_with_a_value": 5, "doubts": ["Some of these results are doubtful; see the notes after them."], "median_barrier_to_permeation_eV": {"r²SCAN+rVV10": 0.47, "rev-vdW-DF2": 0.58, "PBE0-D3(BJ)": 0.66, "r²SCAN": 0.74}, "methods_with_dispersion_agree_on_that": {"on_the_sign": true, "spread_eV": 0.19, "as_a_percent_of_r²SCAN+rVV10's": 40}, "median_barrier_to_diffusion_eV": {"r²SCAN+rVV10": 1.61, "rev-vdW-DF2": 1.62, "PBE0-D3(BJ)": 1.67, "r²SCAN": 1.64}, "r²SCAN+rVV10's_medians_with_the_gas's_zero-point_energy_eV": {"permeation": 0.59, "diffusion": 1.63}, "rough_permeability": {"about": "By transition-state theory at each cell's highest top alone: (kT/h) × (q_top/q_gas) × exp(−E/kT) × L²/(3V) ÷ RT. E is the barrier to permeation with no zero-point energy, L the path's repeat and V the cell's volume. q_top is the partition function of the gas's vibrations there, less the lowest, and q_gas the free ideal gas's in a unit volume, both from the bottoms of their wells. Every method takes r²SCAN+rVV10's vibrations. For a dilute gas, the flux through a film is this times the difference in pressure, divided by the thickness. It leaves out other paths and tops, tunnelling, the film's own motion and any change in the film on heating. It's therefore uncertain by a power of ten at best, and by many where the barrier is high, the film is cold or the cells differ. At 25 °C the median cell's lowest site would be half full at about 1e-7 Pa, above which the gas isn't dilute and this may not hold.", "median_log10_of_mol_per_m_s_Pa": {"25 °C": {"r²SCAN+rVV10": -25.3, "rev-vdW-DF2": -27.3, "PBE0-D3(BJ)": -28.5, "r²SCAN": -29.9}, "200 °C": {"r²SCAN+rVV10": -21.9, "rev-vdW-DF2": -23.1, "PBE0-D3(BJ)": -23.8, "r²SCAN": -24.7}, "400 °C": {"r²SCAN+rVV10": -20.1, "rev-vdW-DF2": -20.9, "PBE0-D3(BJ)": -21.5, "r²SCAN": -22.1}, "900 °C": {"r²SCAN+rVV10": -18.1, "rev-vdW-DF2": -18.6, "PBE0-D3(BJ)": -18.9, "r²SCAN": -19.3}}, "r²SCAN+rVV10's_in_each_cell": {"25 °C": [-21.9, -31.5, -25.3, -25.7, -13.0], "200 °C": [-19.5, -25.8, -21.9, -22.1, -14.0], "400 °C": [-18.3, -22.9, -20.1, -20.2, -14.4], "900 °C": [-16.9, -19.8, -18.1, -18.2, -14.7]}}, "by_cell": {"cell 1": {"search": "The potential tried 71 windows and relaxed 105 hops among 71 sites, in 72,957 force calls. The path repeats after 16.2 Å. DFT was run at 6 of its 10 tops, and at 7 of rival paths.", "highest_top": {"energy_above_the_free_gas_eV": {"r²SCAN+rVV10": 0.29, "rev-vdW-DF2": 0.5, "PBE0-D3(BJ)": 0.39, "r²SCAN": 0.54}, "r²SCAN+rVV10": {"it_is": "a converged saddle", "zero-point_energy_above_the_free_gas's_eV": 0.12, "gas's_wavenumbers_per_cm": [270, 380, 410, 450, 700, 1640, 3640, 3720], "gas's_bonds_Å": [0.973, 0.975], "nearest_contacts_Å": "H···O 1.90, H···O 2.39, H···O 2.42, H···O 2.49, O···O 2.53, H···Si 2.53", "gas's_Bader_charge": 0.01, "from_its_centre_to_the_untouched_film's_nearest_atom_Å": 2.05, "film's_largest_move_Å": "O 0.52", "film's_strain_energy_eV": 0.94, "film's_bonds_changed": {"broken": {"Zr–O": 1}}, "gas's_atoms_from_its_centre_Å": "O 0.07 -0.01 -0.01; H -0.66 0.04 -0.66; H -0.41 0.16 0.82", "film's_atoms_within_4_Å_of_that_centre": "O -0.04 -2.19 1.30; O 0.86 1.67 -1.77; O 1.89 -0.65 -1.64; O -2.06 -0.39 1.58; Zr 1.55 -2.17 0.10; O 2.43 -0.50 1.03; O -1.48 2.27 -0.45; Zr 2.70 0.93 -0.35; Si 1.09 0.30 -2.69; Si -1.35 -1.79 2.14; Si -0.34 2.79 -1.49; O -0.35 -0.24 -3.17; O 1.85 2.58 0.52; Si -3.46 0.29 1.12; O -3.77 -0.02 -0.42; O -0.87 -1.34 3.63"}}, "barrier_to_diffusion_eV": {"r²SCAN+rVV10": 1.44, "rev-vdW-DF2": 1.38, "PBE0-D3(BJ)": 1.51, "r²SCAN": 1.45}, "the_step_across_that_top_in_r²SCAN+rVV10": {"gas's_move_Å": 3.3, "film's_largest_move_Å": 0.7, "smallest_ring_found_that_the_gas_passes_through": "Zr₂Si₄O₆", "top_above_the_minima_on_its_two_sides,_at_the_relaxations'_settings_eV": [0.93, 0.95]}}, "cell 2": {"search": "The potential tried 72 windows and relaxed 79 hops among 64 sites, in 55,104 force calls. The path repeats after 11.6 Å. DFT was run at 3 of its 11 tops, and at 13 of rival paths.", "highest_top": {"energy_above_the_free_gas_eV": {"r²SCAN+rVV10": 0.83, "rev-vdW-DF2": 0.97, "PBE0-D3(BJ)": 0.97, "r²SCAN": 1.09}, "r²SCAN+rVV10": {"it_is": "a converged saddle", "zero-point_energy_above_the_free_gas's_eV": 0.13, "gas's_wavenumbers_per_cm": [300, 380, 480, 720, 860, 1550, 3470, 3650], "gas's_bonds_Å": [0.974, 0.978], "nearest_contacts_Å": "H···O 1.63, H···O 2.15, H···O 2.19, H···Si 2.24, H···O 2.25, O···Zr 2.30", "gas's_Bader_charge": -0.01, "from_its_centre_to_the_untouched_film's_nearest_atom_Å": 2.03, "film's_largest_move_Å": "O 0.46", "film's_strain_energy_eV": 0.97, "film's_bonds_changed": "none", "gas's_atoms_from_its_centre_Å": "O 0.02 0.03 0.06; H 0.54 -0.41 -0.65; H -0.91 -0.01 -0.22", "film's_atoms_within_4_Å_of_that_centre": "Zr 0.75 2.18 0.40; O 2.29 0.71 -0.09; O -1.91 -0.08 -1.51; O 0.74 0.87 2.18; O -1.35 -2.20 0.04; O 0.58 1.91 -1.75; O -1.23 2.31 1.09; Si -2.39 -1.52 -0.96; O 0.84 -0.62 -2.81; Zr -0.67 0.80 -2.83; O -2.54 -0.17 1.79; Zr 2.54 -0.05 1.84; Zr -1.29 1.04 2.81; O 2.33 -2.31 -1.54; Zr 2.71 1.54 -1.95; Zr -0.37 -3.60 1.03; O -0.21 -2.65 2.75; Si 1.39 -2.15 -2.90; O 2.44 3.14 -0.43"}}, "barrier_to_diffusion_eV": {"r²SCAN+rVV10": 2.23, "rev-vdW-DF2": 2.12, "PBE0-D3(BJ)": 2.24, "r²SCAN": 2.24}, "the_step_across_that_top_in_r²SCAN+rVV10": {"gas's_move_Å": 2.8, "film's_largest_move_Å": 1.0, "smallest_ring_found_that_the_gas_passes_through": "Zr₄Si₂O₆", "top_above_the_minima_on_its_two_sides,_at_the_relaxations'_settings_eV": [2.23, 0.28]}}, "cell 3": {"search": "The potential tried 71 windows and relaxed 60 hops among 68 sites, in 41,734 force calls. The path repeats after 10.9 Å. DFT was run at 5 of its 10 tops, and at 0 of rival paths.", "highest_top": {"energy_above_the_free_gas_eV": {"r²SCAN+rVV10": 0.47, "rev-vdW-DF2": 0.63, "PBE0-D3(BJ)": 0.66, "r²SCAN": 0.74}, "r²SCAN+rVV10": {"it_is": "a converged saddle", "zero-point_energy_above_the_free_gas's_eV": 0.12, "gas's_wavenumbers_per_cm": [220, 360, 530, 620, 800, 1620, 3300, 3770], "gas's_bonds_Å": [0.968, 0.99], "nearest_contacts_Å": "H···O 1.71, H···O 2.11, H···Si 2.53, H···O 2.53, O···O 2.59, H···O 2.62", "gas's_Bader_charge": -0.02, "from_its_centre_to_the_untouched_film's_nearest_atom_Å": 1.6, "film's_largest_move_Å": "O 1.09", "film's_strain_energy_eV": 1.03, "film's_bonds_changed": "none", "gas's_atoms_from_its_centre_Å": "O -0.05 0.04 -0.01; H 0.12 -0.50 0.77; H 0.75 -0.07 -0.57", "film's_atoms_within_4_Å_of_that_centre": "O 2.04 0.03 1.43; O -0.97 2.23 -1.03; O 2.33 -0.12 -1.26; O -2.53 -0.08 -0.91; Si -1.70 1.04 -1.83; O -0.66 0.07 -2.67; O 0.20 1.79 2.18; O -0.67 -2.40 -1.39; Zr 0.30 2.91 0.30; Si 1.31 0.69 2.65; Zr -2.35 -2.15 0.01; O -1.71 -2.05 1.84; Si -0.69 -1.55 -2.79; Zr 3.31 -1.03 0.40; O 0.56 -0.48 3.46; O 1.58 3.24 -1.20; Si 3.10 0.64 -2.43"}}, "barrier_to_diffusion_eV": {"r²SCAN+rVV10": 1.8, "rev-vdW-DF2": 1.76, "PBE0-D3(BJ)": 1.95, "r²SCAN": 1.82}, "the_step_across_that_top_in_r²SCAN+rVV10": {"gas's_move_Å": 2.2, "film's_largest_move_Å": 1.7, "smallest_ring_found_that_the_gas_passes_through": "Zr₄Si₃O₇", "top_above_the_minima_on_its_two_sides,_at_the_relaxations'_settings_eV": [1.45, 0.67]}}, "cell 4": {"search": "The potential tried 71 windows and relaxed 108 hops among 76 sites, in 68,071 force calls. The path repeats after 11.2 Å. DFT was run at 7 of its 12 tops, and at 9 of rival paths.", "highest_top": {"energy_above_the_free_gas_eV": {"r²SCAN+rVV10": 0.49, "rev-vdW-DF2": 0.58, "PBE0-D3(BJ)": 0.71, "r²SCAN": 0.77}, "r²SCAN+rVV10": {"it_is": "a converged saddle", "zero-point_energy_above_the_free_gas's_eV": 0.13, "gas's_wavenumbers_per_cm": [260, 330, 440, 670, 840, 1620, 3500, 3680], "gas's_bonds_Å": [0.972, 0.981], "nearest_contacts_Å": "H···O 1.92, H···O 1.95, H···O 2.22, H···Si 2.43, H···O 2.45, H···Si 2.45", "gas's_Bader_charge": 0.0, "from_its_centre_to_the_untouched_film's_nearest_atom_Å": 1.88, "film's_largest_move_Å": "O 0.81", "film's_strain_energy_eV": 0.88, "film's_bonds_changed": "none", "gas's_atoms_from_its_centre_Å": "O -0.03 0.06 0.01; H -0.45 -0.82 -0.10; H 0.93 -0.09 -0.09", "film's_atoms_within_4_Å_of_that_centre": "O -0.02 -0.23 -2.50; O 0.59 0.75 2.48; Si -0.72 1.22 -2.27; O -2.03 0.94 1.49; O -1.94 1.45 -1.19; Si -0.95 0.30 2.51; O -1.00 -1.31 2.23; O 2.00 -1.38 1.36; O 2.49 -0.33 -1.22; O -1.29 -2.41 -0.77; Si 2.01 0.09 2.07; Si 1.43 -0.96 -2.33; O 0.44 2.32 -1.93; Si -2.36 2.01 0.37; O 2.79 1.22 1.24; O 1.29 -2.53 -2.05; O -3.46 -1.49 0.41; Si -2.91 -2.29 -0.88; O -1.82 3.46 0.77"}}, "barrier_to_diffusion_eV": {"r²SCAN+rVV10": 1.61, "rev-vdW-DF2": 1.62, "PBE0-D3(BJ)": 1.67, "r²SCAN": 1.64}, "the_step_across_that_top_in_r²SCAN+rVV10": {"gas's_move_Å": 1.9, "film's_largest_move_Å": 0.5, "smallest_ring_found_that_the_gas_passes_through": "ZrSi₆O₇", "top_above_the_minima_on_its_two_sides,_at_the_relaxations'_settings_eV": [0.76, 0.04]}}, "cell 5": {"search": "The potential tried 72 windows and relaxed 79 hops among 61 sites, in 58,410 force calls. The path repeats after 11.8 Å. DFT was run at 6 of its 16 tops, and at 0 of rival paths.", "highest_top": {"energy_above_the_free_gas_eV": {"r²SCAN+rVV10": -0.23, "rev-vdW-DF2": -0.09, "PBE0-D3(BJ)": -0.15, "r²SCAN": 0.0}, "r²SCAN+rVV10": {"it_is": "a converged saddle", "zero-point_energy_above_the_free_gas's_eV": 0.11, "gas's_wavenumbers_per_cm": [220, 310, 400, 490, 590, 1610, 3650, 3750], "gas's_bonds_Å": [0.971, 0.973], "nearest_contacts_Å": "H···O 1.90, H···O 2.02, H···O 2.27, O···O 2.49, O···Si 2.52, O···O 2.54", "gas's_Bader_charge": -0.02, "from_its_centre_to_the_untouched_film's_nearest_atom_Å": 2.29, "film's_largest_move_Å": "O 0.26", "film's_strain_energy_eV": 0.37, "film's_bonds_changed": "none", "gas's_atoms_from_its_centre_Å": "O -0.03 0.00 0.06; H -0.01 0.68 -0.64; H 0.52 -0.73 -0.27", "film's_atoms_within_4_Å_of_that_centre": "O -0.66 -0.97 2.27; Si -2.00 -0.30 1.61; O -1.97 1.26 1.12; O 1.69 -1.19 -1.69; O 0.10 0.90 -2.64; O 0.68 -2.90 0.36; O 1.29 1.88 2.05; Si 0.89 -0.49 -2.94; O -2.88 -1.17 0.60; Zr 0.81 0.35 3.16; O 0.86 3.47 -0.02; O 1.97 -1.38 2.67; Zr 0.59 -2.77 2.30; Si 0.74 3.30 1.59; O -0.14 -1.54 -3.54"}}, "barrier_to_diffusion_eV": {"r²SCAN+rVV10": 1.06, "rev-vdW-DF2": 0.97, "PBE0-D3(BJ)": 1.09, "r²SCAN": 1.07}, "the_step_across_that_top_in_r²SCAN+rVV10": {"gas's_move_Å": 2.8, "film's_largest_move_Å": 1.4, "smallest_ring_found_that_the_gas_passes_through": "Zr₄Si₃O₇", "top_above_the_minima_on_its_two_sides,_at_the_relaxations'_settings_eV": [0.35, 0.86]}}}, "notes_on_the_results": {"doubts": ["The gas broke up or bonded to the film in 55 of the learned potential's 1036 relaxations to a site, and in r²SCAN+rVV10's runs at 3 of 73 sites and tops. Those runs are left out. Many starts force it into tight places, so that share isn't a likelihood. Such a reaction could hold it more tightly, or carry it through in another form. A path also has to go round any hop in which it reacts, which can make the barrier far higher.", "In cell 1, r²SCAN+rVV10 confirmed no saddle at 2 of the path's tops, and slid well aside and below the proposal there, so the value may be too low.", "The search in cell 1 stopped at its limit, so a lower path is more likely to have been missed there.", "The search in cell 2 stopped at its limit, so a lower path is more likely to have been missed there.", "The search in cell 4 stopped at its limit, so a lower path is more likely to have been missed there."]}, "run_times": ["r²SCAN+rVV10 relaxation and vibrations of the free gas, in VASP (3 atoms): 507 s on 16 vCPUs (Intel Xeon).", "single points in r²SCAN+rVV10, then rev-vdW-DF2, then r²SCAN, then PBE0-D3(BJ), in VASP, 16 runs (3 to 111 atoms): 158 to 3,553 s each on 16 vCPUs (AMD EPYC, Intel Xeon).", "r²SCAN+rVV10 relaxation of the film alone, in VASP, 14 runs (108 atoms): 250 to 784 s each on 16 vCPUs (AMD EPYC, Intel Xeon).", "the search for sites and paths with the learned potential PET-MAD-S 1.6, 5 runs (111 atoms): 6,911 to 10,653 s each on 16 vCPUs (AMD EPYC).", "r²SCAN+rVV10 relaxation of the gas at a site, in VASP, 17 runs (111 atoms): 187 to 886 s each on 16 vCPUs (AMD EPYC, Intel Xeon).", "r²SCAN+rVV10 search for the saddle at a top, in VASP, 56 runs (111 atoms): 411 to 4,429 s each on 16 vCPUs (AMD EPYC, Intel Xeon).", "r²SCAN+rVV10 relaxations from both sides of the highest top, in VASP, 5 runs (111 atoms): 1,296 to 2,486 s each on 16 vCPUs (AMD EPYC, Intel Xeon).", "single points in r²SCAN+rVV10, in VASP, 10 runs (108 atoms): 316 to 603 s each on 16 vCPUs (AMD EPYC, Intel Xeon).", "r²SCAN+rVV10 vibrations of the gas in the held film, in VASP, 10 runs (111 atoms): 1,085 to 1,564 s each on 16 vCPUs (AMD EPYC, Intel Xeon)."]}